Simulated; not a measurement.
{"formula": "SrMn3(PO4)3", "space_group": "Imma", "property": "barrier to an ion's migration", "of": {"ion": "Sr", "charge": 2, "mechanism": "interstitial", "path": "the easiest that leads in all three directions"}, "method": {"name": "r²SCAN+U (U = 1.7 eV on Mn) in a supercell, on paths from nudged elastic bands in the learned potential PET-OMat", "program": "The DFT code, with UPET 0.3.1 and ASE 3.30 for the paths", "known_error": "For insulators' own interstitials we have compared only four barriers with measurements, and plain r²SCAN was 0.2 to 0.4 eV too low for F in three fluorites, and 0.06 for Ag in AgBr; the highest of those barriers is about 1.0 eV; none of those tests was on a magnet."}, "notes": ["The barrier is the least energy, above the lowest form of one isolated interstitial, at which the hops that were found join into one network in three directions. The energy to make the interstitial, its binding to other defects, and zero-point motion are left out.", "The supercell has 152 atoms and repeats every 12.3 Å, with the crystal's lattice held. The interstitial is made by adding Sr²⁺, against a uniform background charge, so no polaron goes with it.", "The potential's own figures, the hops' lengths and the size corrections come from structures that the learned potential PET-OMat relaxed and DFT didn't. The potential was trained on PBE, and has no notion of charge.", "Each energy has its own size correction, for the strain between the defect and its periodic copies, which the potential finds in a cell of 304 atoms. The nearest copies lie hardly farther off in the larger cell, so it shows only part of the strain.", "The search follows a limited number of forms and hops, and can miss a lower path.", "Fixed settings of the search for hops, unless a run says otherwise: BFGS relaxes the defect's forms to 0.015 eV/Å or for 150 steps, whichever comes first. Each hop is first relaxed halfway along, in up to 5 of the roomiest ways past the atoms in between. Only hops that may bear on a barrier, and a few more, get a band, by one of those ways. Another way gets one only if its middle lies below that band's top, so a lower way can be missed. A band starts with 5 to 9 images between its ends, and has springs of 1 eV/Å² and the improved tangent. FIRE moves it to 0.3 eV/Å or for 25 steps, and then, with its top image climbing and looser limits for the others, to 0.04 eV/Å or for 80 steps. A band that passes a resting place is split there. A top image that hasn't settled is then moved on its own, by BFGS. A hop is given up if its ends relax to other places, if over 0.12 eV/Å is left on its top image, or if an atom jumps over 2.2 Å between images. In a larger cell BFGS relaxes each form and saddle to 0.01 eV/Å or for 110 steps, with a saddle kept from moving along its unstable mode, or along its band if none is found. It counts as lost there if its fastest atom's distance to one of its 4 nearest neighbours changes by over 0.3 Å. Any band still running 120 minutes into the search is stopped, and so is any relaxation at 180 minutes.", "Fixed settings of the denser bands in PET-OMat: up to 12 hops that still have no saddle, and may decide the easiest path or the barrier that was asked for, get such bands from two starts, and keep the lower. Those have 7 to 35 images between their ends, whatever number the run has set, and springs of 5 eV/Å². FIRE moves them whole for up to 250 steps, and only then do their top images climb, by BFGS. They are given up 220 minutes into the search, and in this potential the search's other two limits on time are 180 minutes longer than usual.", "Fixed settings of DFT's correction of a hop: it takes up to 10 quasi-Newton steps, which start from the potential's force constants and move no atom over 0.2 Å. They end once the next is predicted to change the energy by under 0.02 eV, or 0.06 after the last that is allowed, and that change is added. A saddle whose first forces reach 0.15 eV/Å (rms) is also tested by a step off it, if any step is left.", "The remaining notes are on the crystal's structure and ground state.", "In our tests on oxides of divalent Mn or Ni, the gap in r²SCAN with a U was mostly too narrow, by up to 1.8 eV.", "r²SCAN+U can choose the wrong magnetic order, or give one to a crystal that really has none."], "caution": "Some of these results are doubtful; see the notes after them.", "structure": {"cell": {"a": 10.303, "b": 13.914, "c": 6.633}, "sites": [["Sr", "4e", 0, 0.25, 0.3948], ["Mn", "4a", 0, 0, 0], ["Mn", "8g", 0.25, 0.6323, 0.25], ["P", "4e", 0, 0.25, 0.9087], ["P", "8g", 0.25, 0.0734, 0.25], ["O", "8h", 0, 0.1604, 0.0411], ["O", "8i", 0.1173, 0.25, 0.7614], ["O", "16j", 0.1387, -0.0006, 0.1983], ["O", "16j", 0.2053, 0.1338, 0.4279]], "relaxed_in": "r²SCAN+U (U = 1.7 eV on Mn)", "starting_structure": "a measured one from the Crystallography Open Database"}, "values": {"barrier_in_all_three_directions_eV": 3.3, "hops_calculated_in_DFT": [{"between": "form B and form B", "atoms_move_by_Å": [3.12, 2.51], "saddle_above_the_lowest_form_eV": 2.99}, {"between": "form A and form B", "atoms_move_in_step": false, "atoms_move_by_Å": [3.55, 2.51], "saddle_above_the_lowest_form_eV": 3.3}], "neighbours_of_the_ion_that_moves_farthest": {"at_the_limiting_saddle": "5 O at 2.30 to 2.67 Å, 2 more O at 2.97 to 3.08 Å and 2 P at 3.14 to 3.21 Å", "nearest_other_atom_there": "Sr at 3.13 Å", "nearest_O_there_had_they_not_moved": "1.81 to 2.85 Å"}, "size_correction_in_the_barrier_eV": -0.06, "by_the_learned_potential_alone": {"barrier_in_all_three_directions_eV": 3.34, "energies_along_the_limiting_hop_without_size_correction_eV": [0.0, 0.29, 1.02, 1.68, 2.16, 2.7, 3.17, 3.4, 3.1], "limiting_hop_bows_by_Å": 0.3}}, "ground_state": {"method": "r²SCAN+U", "program": "dft", "energy_above_hull_meV_per_atom": 0, "magnetic_order": "antiferromagnetic"}, "notes_on_the_results": {"notes": ["As the potential relaxes it, without DFT, the interstitial can rest in several forms. Form A is at (0.00, 0.00, 0.50), with 8 O at 2.49 to 2.67 Å, 4 P at 3.21 Å and 6 Mn at 3.50 to 3.68 Å. Form B, which is 2.99 eV higher, is at (0.20, 0.25, 0.18), with 6 O at 2.33 to 2.58 Å, 1 more O at 2.75 Å, 3 P at 2.80 to 2.84 Å and 2 Sr at 3.12 to 3.45 Å.", "The supercell's net moment is 0.0 μB with the interstitial at rest, and 0.0 at the saddle. Each was started from one pattern of spins, and other states of the spins or orbitals, which weren't searched, could shift the barrier.", "On the potential's interstitial and saddle, r²SCAN+U found forces of 0.37 eV/Å (rms). Relaxing them in r²SCAN+U moved atoms by up to 0.18 Å. That took 3 steps for the interstitial and 3 steps for the saddle.", "Of 14 candidate hops, the potential has a finished band for each. With no correction for the cell's size, it has the limiting hop's top at 3.40 eV. The lowest hops that this calculation left to the potential are one from form A to form A, in which 2 atoms move together, by 3.55 and 3.55 Å, with its top at 0.66 eV; one from form B to form B, in which 2 atoms move together, by 2.51 and 2.51 Å, at 3.17 eV; one from form B to form B, in which 2 atoms move together, by 3.12 and 3.12 Å, at 3.50 eV.", "No barrier is given for the easiest path, since DFT didn't settle the saddle in 10 steps from the learned potential's structure.", "The potential's own barrier is rough, as any over 3 eV is, since a potential learns few cells that are so squeezed. To the potential this lattice is squeezed, with a mean pressure of 3.5 GPa, which can shift its own values. PET-OMat learned the oxides and fluorides of Mn with a Hubbard U. PET-OMat takes no spins as input, and learned mostly from parallel ones.", "In the supercell the potential has 0.66 eV for the saddle that limits its own easiest path, and on the same structures, with no atom moved, a second potential, MACE-MPA-0, has 0.59 eV."]}, "run_times": {"this_property": ["The learned potential PET-OMat, relaxations and nudged elastic bands for an interstitial's hops, then single points of the smaller cell in MACE-MPA-0 (153 atoms, at least 14 paths, minima and saddles relaxed again with 305 atoms): 3.8 h on 16 vCPUs (AMD EPYC).", "The learned potential PET-OMat, finite-difference Hessian to precondition DFT's steps, 3 runs (153 atoms): 2.2 to 2.3 min each on 4 vCPUs (Intel Xeon), summing to 6.8 min.", "r²SCAN+U single point, 15 runs (153 atoms, 4 k-points, spin-polarised, charged cell): 50 s to 1.7 min each on 16 vCPUs, summing to 21 min.", "Together these used 67 vCPU-hours."]}}